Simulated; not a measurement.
{"formula": "RbCuZrS3", "space_group": "Cmcm", "property": "relaxed structure and ground state", "method": {"name": "vdW-DF-cx", "program": "VASP 6.6.1", "in_general": "The crystal is relaxed with density functional theory in VASP, a plane-wave PAW code, using vdW-DF-cx, a nonlocal van der Waals functional, with spin. DFT starts from a learned potential's guess (PET-MAD or PET-OMat) where that lies near the starting structure, and from the starting structure too where the guess goes far. A few collinear magnetic orders are tried wherever a moment survives, and the relaxation keeps the starting symmetry unless such an order lowers it. All this is at 0 K, for perfectly ordered crystals, without zero-point energy, spin–orbit coupling or a Hubbard U. VASP gives the energies, forces and stresses, and our own optimiser moves the atoms and the cell, with the stress corrected for the finite cutoff."}, "structure": {"cell": {"a": 3.726, "b": 14.502, "c": 9.72}, "sites": [["Rb", "4c", 0, 0.256, 0.25], ["Cu", "4c", 0, 0.5344, 0.25], ["Zr", "4a", 0, 0, 0], ["S", "4c", 0, 0.939, 0.25], ["S", "8f", 0, 0.3814, 0.5518]], "relaxed_in": "vdW-DF-cx", "starting_structure": "a calculated one from the Alexandria database", "before_relaxation": {"space_group": "Cmcm", "cell": {"a": 3.785, "b": 14.941, "c": 9.861}, "sites": [["Rb", "4c", 0, 0.2562, 0.25], ["Cu", "4c", 0, 0.5328, 0.25], ["Zr", "4a", 0, 0, 0], ["S", "4c", 0, 0.94, 0.25], ["S", "8f", 0, 0.385, 0.5535]]}}, "values": {"volume_Å3_per_atom": 21.88, "density_g_per_cm3": 4.25, "formation_energy_eV_per_atom": -1.366, "band_gap_eV": 0.59, "least_direct_gap_eV": 0.59, "magnetic_order": "none"}, "notes_on_the_results": {"notes": ["Relaxed RbCuZrS₃: space group Cmcm, 12 atoms in the primitive cell, 21.88 Å³ per atom, 4.25 g/cm³", "Neighbours: Rb has 8 S (2 at 3.24, 4 at 3.34 and 2 at 3.45 Å). Cu has 4 S (2 at 2.28 and 2 at 2.32 Å) and 4 Zr at 3.10 Å [CuS₄ tetrahedron, angles 107 to 115°]. Zr has 6 S at 2.59 Å and 4 Cu at 3.10 Å [ZrS₆ octahedron]. S1 has 2 Cu at 2.32 Å (107° apart), 2 Zr at 2.59 Å and 2 Rb at 3.24 Å. S2 has 1 Cu at 2.28 Å, 2 Zr at 2.59 Å and 3 Rb (2 at 3.34 and 1 at 3.45 Å). The shortest Rb–Cu distance is 3.71 Å, Rb–Rb 3.73 Å, Cu–Cu 3.73 Å and Zr–Zr 3.73 Å.", "Formation energy: −1.366 eV per atom, from bcc Rb (space group Im-3m), fcc Cu (space group Fm-3m), hcp Zr (space group P6_3/mmc) and orthorhombic S₈ (space group Fddd).", "Magnetism: no moments survive from a start with parallel spins.", "Band gap (vdW-DF-cx): 0.59 eV, direct, at Γ."]}, "run_times": {"this_calculation": ["The learned potential PET-MAD, first guess at the structure, which DFT may not use (12 atoms): 14 s on 4 vCPUs (Intel Xeon).", "VASP, vdW-DF-cx single point, 2 runs (12 atoms): 92 s (20 k-points, spin-polarised, light settings) and 2.3 min (80 k-points) on 16 vCPUs (AMD EPYC).", "The learned potential PET-OMat, finite-difference Hessian to precondition DFT's relaxation (12 atoms): 8 s on 4 vCPUs (AMD EPYC).", "VASP, vdW-DF-cx relaxation (12 atoms, 48 k-points, 3 steps): 3.5 min on 16 vCPUs (AMD EPYC).", "VASP, vdW-DF-cx single point with band energies (12 atoms, 80 k-points, bands at 122 k-points): 4.7 min on 16 vCPUs (AMD EPYC).", "Together these used 3.2 vCPU-hours."]}}